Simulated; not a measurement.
{"formula": "Tb3Cu4Ge4", "space_group": "Immm", "property": "plasma frequency and Fermi velocity", "method": {"name": "r²SCAN", "program": "Our DFT code and BoltzTraP2 26.3.1", "known_error": "In our tests on 28 metals, its plasma frequencies missed the measured ones by 13% in the median and were mostly too high, most of all in the magnets Fe and FeSn, at 1.7 and 2.6 times the measured."}, "notes": ["BoltzTraP2 interpolated the bands from 454 irreducible k-points. The sums over the Fermi surface are at 300 K, without spin–orbit coupling. The plasma frequency is Drude's, unscreened. All electrons are taken to have one mean free path λ, which isn't calculated. Correlations that make electrons heavier are left out.", "The remaining notes are on the crystal's structure and ground state.", "Tb is calculated as trivalent, with its 4f electrons held in the core, so their moment and levels are left out. Its PAW file is pslibrary's, regenerated with an added f projector that was set by agreement with VASP."], "values": {"plasma_frequency_eV": 3.18, "rms_fermi_velocity_1e5_m_per_s": 6.06, "resistivity_times_mean_free_path_1e-16_ohm_m2": 31.1, "lowest_plasma_frequency_eV": 2.53, "highest_plasma_frequency_eV": 3.88, "resistivity_times_mean_free_path_along_best_axis_1e-16_ohm_m2": 22.4, "resistivity_times_mean_free_path_along_worst_axis_1e-16_ohm_m2": 47.4}, "structure": {"cell": {"a": 4.191, "b": 6.619, "c": 13.901}, "sites": [["Tb", "2a", 0, 0, 0], ["Tb", "4j", 0.5, 0, 0.3689], ["Cu", "8l", 0, 0.3117, 0.3317], ["Ge", "4h", 0, 0.1905, 0.5], ["Ge", "4i", 0, 0, 0.2166]], "relaxed_in": "r²SCAN", "starting_structure": "a measured one from the Crystallography Open Database"}, "ground_state": {"method": "r²SCAN", "program": "our DFT code", "energy_above_hull_meV_per_atom": 0, "magnetic_order_without_4f_moments": "none"}, "notes_on_the_results": {"notes": ["The plasma frequency is 3.88 eV along a, 2.97 along b and 2.53 along c, with a root mean square of 3.18. On their own k-mesh, these sums have 0.18 states per eV and atom at the Fermi level.", "The resistivity times λ is 22.4 × 10⁻¹⁶ Ω m² along a, 32.6 along b and 47.4 along c, with a harmonic mean of 31.1."]}, "run_times": {"this_property": ["Our DFT code, r²SCAN single point with band energies, 5 runs (11 atoms, 240 k-points): from 8 s (bands at 77 k-points) to 24 s (bands at 454 k-points) on 16 vCPUs (AMD EPYC), summing to 81 s.", "BoltzTraP2, band interpolation and Boltzmann transport, 3 runs (11 atoms, 4 bands): from 4 s (77 irreducible k-points) to 5 s (454 irreducible k-points) on 4 vCPUs (AMD EPYC), summing to 14 s.", "Together these used 23 vCPU-minutes."]}}